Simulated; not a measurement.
{"formula": "HfPd14Zn", "space_group": "P4/mmm", "property": "electric field gradients and quadrupole couplings", "method": {"name": "r²SCAN", "program": "our DFT code", "known_error": "In our tests on 74 crystals, 83 quadrupole couplings of various elements lay typically 10% from the measured ones, and within 25% four times in five, though small ones can be far off."}, "notes": ["The gradients are for atoms at rest. Vzz is the tensor's principal value of largest size. A coupling is the size of eQVzz/h, for the isotope's tabulated quadrupole moment Q (Stone, IAEA, INDC(NDS)-0833, 2021). A site's number counts its element's sites in the structure's order.", "Spin–orbit coupling is left out, which can move the gradients at and beside Hf. In our tests it moved some heavy elements' by next to nothing, and Bi's in Bi₂Se₃ by over half."], "caution": "Some of these results are doubtful; see the notes after them.", "structure": {"cell": {"a": 5.573, "c": 7.77}, "sites": [["Hf", "1a", 0, 0, 0], ["Pd", "1b", 0, 0, 0.5], ["Pd", "1d", 0.5, 0.5, 0.5], ["Pd", "2e", 0, 0.5, 0.5], ["Pd", "2f", 0, 0.5, 0], ["Pd", "8r", 0.2507, 0.2507, 0.2463], ["Zn", "1c", 0.5, 0.5, 0]], "relaxed_in": "r²SCAN", "starting_structure": "a calculated one from the Alexandria database"}, "values": {"sites": {"Hf": {"Vzz_1e21_V_per_m2": -3.84, "asymmetry": 0.0, "isotope": "177Hf", "quadrupole_coupling_size_MHz": 313, "highest_NQR_line_MHz": 67.1}, "Pd1": {"Vzz_1e21_V_per_m2": -1.9, "asymmetry": 0.0, "isotope": "105Pd", "quadrupole_coupling_size_MHz": 30.4, "highest_NQR_line_MHz": 9.11}, "Pd2": {"Vzz_1e21_V_per_m2": -3.57, "asymmetry": 0.0, "isotope": "105Pd", "quadrupole_coupling_size_MHz": 57.0, "highest_NQR_line_MHz": 17.1}, "Pd3": {"Vzz_1e21_V_per_m2": -0.81, "asymmetry": 0.27, "isotope": "105Pd", "quadrupole_coupling_size_MHz": 13.0, "highest_NQR_line_MHz": 3.84}, "Pd4": {"Vzz_1e21_V_per_m2": 7.03, "asymmetry": 0.45, "isotope": "105Pd", "quadrupole_coupling_size_MHz": 112, "highest_NQR_line_MHz": 32.5}, "Pd5": {"Vzz_1e21_V_per_m2": 3.57, "asymmetry": 0.5, "isotope": "105Pd", "quadrupole_coupling_size_MHz": 56.9, "highest_NQR_line_MHz": 16.3}, "Zn": {"Vzz_1e21_V_per_m2": -0.26, "asymmetry": 0.0, "Vzz_axis": "along c", "isotope": "67Zn", "quadrupole_coupling_size_MHz": 0.771, "highest_NQR_line_MHz": 0.231}}}, "ground_state": {"method": "r²SCAN", "program": "our DFT code", "energy_above_hull_meV_per_atom": 26, "magnetic_order": "none"}, "notes_on_the_results": {"notes": ["At Zn, a coarser mesh of k-points changes the gradient by 8%.", "The gradient at Pd1, Pd2, Pd3, Pd4 and Pd5 is what is left of large parts that cancel. In our repeats of gradients over 0.3 × 10²¹ V/m² that passed our other checks, our DFT code's and VASP's sizes differed by over a quarter at 3 of 36 sites of Pd and 12 of 55 of Pt.", "At Hf, Pd1, Pd2, Pd3, Pd4 and Pd5, a coarser mesh of k-points may change the gradient by up to a quarter, or by 0.04 × 10²¹ V/m² where it is small."]}, "run_times": {"this_property": ["Our DFT code, r²SCAN single point with electric field gradients (16 atoms, 768 k-points): 33 s on 16 vCPUs (Intel Xeon).", "Our DFT code, r²SCAN single point with electric field gradients (16 atoms, 392 k-points): 99 s on 4 vCPUs (Intel Xeon).", "Together these used 15 vCPU-minutes."]}}